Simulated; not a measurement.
{"title": "Electromigration: the electrons' wind on Hf as it jumps into a vacancy of HfSi2", "method": "Plane-wave PAW DFT, at 570 eV with a Fermi–Dirac smearing of 0.1 eV and no spin–orbit coupling, in a cell of 120 sites at the cold lattice. r²SCAN relaxed this named jump's ends, from shaken starts, and its path, by a nudged elastic band of five images that also tried three routes to the side, and searched its start and top for lower electronic states. Other routes through the crystal weren't searched here. On a spline through that band, and with no further relaxation, 19 images gave self-consistent Hamiltonians on 4×4×4 k-points, which the program projected on s, p and d orbitals on 2×2×2. The highest energy is that of a parabola through the top three. The wind is from our own script, and not from that program. It sets each Hamiltonian into the infinite crystal, solves for the scattered waves at the Fermi level (broadened by 0.06 eV) to all orders, fills them as a current would with one relaxation time for all, and sums their work on the atom and its yielding neighbours. Between images it interpolates the Hamiltonians by a cubic, and takes more points of that wherever the force peaks. PBEsol, RPBE and LAK take the same path, scaled to each one's own volume of the crystal, and start from the same spin state. This is a jump in the bulk, whereas atoms in a thin line mostly move along its boundaries and faces. LAK's energies aren't given.", "our tests": "From cells of 64 sites to ones of 108 or 125, r²SCAN's K changed by 1 to 11% for the own atoms of Al, Cu and Mo, by 9 µΩ·cm (over half of a value near zero) for Rh's, and by 40% for Ni in NiAl. From about 100 sites to twice as many, it changed by 7% for that jump and by 4% for one of Al in CuAl2. Twice as many images changed it by 2% or less for Mn in Cu and Nb in Al3Nb, by 3 and 12 µΩ·cm (17% and nearly all, of values near zero) for Ir in IrAl and Rh in RhSi, and by 6 to 48% for Co in Cu, Rh, Ir, W and Co2Si, whose electronic state seems to switch on the way. A band of 11 images changed it by at most 5% in five crooked jumps, and twice the broadening raised Mo's by 11%. On unrelaxed jumps in PBEsol, a rough second route through the program's own linear response gave the force at the top within about 15% in Cu and Al and 35% in Mo. The single relaxation time is untested, and matters most where electrons and holes nearly cancel.", "lab check": "This method missed its lab check. Against 14 firmly measured effective charges times resistivities, nearly all in noble or simple metals, the main method had the wrong sign in 1 (sodium, whose cold cell distorted), and erred by a factor of 1.7 on average, with a wrong sign counted as tenfold. Against 14 less certain ones it had the wrong sign in 4, and the factor was 3.3. In transition metals its sign was wrong in 3 of 4. Most measurements include the direct force, and laboratories differ severalfold. We found none for Ru, Mo, Rh, Ir, W or a compound.", "host": {"formula": "HfSi2", "structure": "C49", "space group": "Cmcm (63)", "a, b and c in r²SCAN, Å": [3.657, 14.595, 3.641]}, "jump": {"sites": "from the Hf site to another", "length, Å": 3.58, "in units of a, b and c": [0.0, -0.21, -0.5], "its path, in r²SCAN": "With its copies this jump leads only along chains. By itself it then carries matter only that way, so K along the jump needn't be that of the drift. The path bends 0.7 Å off the straight line."}, "result": {"about": "K is the current's work over the whole jump, divided by the jump's length, the charge e and the current density. It's negative where the atom is pushed along the electrons' flow, towards the anode, and K over the metal's resistivity is the wind's part of this jump's effective charge Z*. The field's direct force isn't in it. An element's measured Z* combines all the jumps that carry it through the crystal, and a solute's also has the flow of vacancies around it.", "the wind's coefficient K, in µΩ·cm, for a current along the jump": {"r²SCAN": 62, "PBEsol": 59, "RPBE": 23, "LAK": 23}, "K with the Fermi level 0.05 eV lower and higher, in r²SCAN": [58, 57], "direction": "As calculated, with the current along the jump, the wind pushes it against the electrons' flow in each method, and their range is 93% of their mean. K's real sign may be the opposite, since this method often had the wrong sign against the few, uncertain measurements in transition metals. This record's doubts may reach the sign too.", "K for other currents, over the jump's length in their direction, in r²SCAN": {"along b": 228, "along c": -417}, "the size of its mean force at 10 MA/cm², in r²SCAN, eV/µm": 0.062, "the highest energy over the start, with no current, eV": {"r²SCAN": 5.64, "PBEsol": 5.46, "RPBE": 5.13}, "rates": {"about": "The common logarithm of (kT/h) exp(−E/kT), per second, for this jump once the vacancy is there, with the highest energy as E. The prefactor is assumed, so it may be a power of ten or two off. In our tests, larger cells changed such barriers by up to 7%, or by up to about 2.5 powers of ten at 105 °C.", "105 °C": {"r²SCAN": -62.3, "PBEsol": -59.9, "RPBE": -55.5}, "400 °C": {"r²SCAN": -29.1, "PBEsol": -27.7, "RPBE": -25.3}}}, "along the path, in r²SCAN": {"the atom's progress along the jump at each image, Å": [0.02, 0.05, 0.12, 0.27, 0.51, 0.78, 1.04, 1.28, 1.52, 1.76, 2.0, 2.26, 2.54, 2.82, 3.07, 3.26, 3.4, 3.5, 3.57], "energy at each image, eV": [0.0, 0.3, 0.92, 1.74, 2.89, 4.15, 5.05, 5.49, 5.62, 5.61, 5.63, 5.49, 5.12, 4.32, 3.09, 1.91, 1.0, 0.31, 0.0], "K in each stretch between images, µΩ·cm (none where the atom advances under 0.08 Å, though the work there counts in the whole)": [null, null, 149, 82, 27, 111, 39, -106, 46, 105, -43, 63, 129, 27, 49, 133, 184, null], "its nearest atoms in r²SCAN, Å": {"at the start": ["2 Si at 2.68", "2 Si at 2.70", "1 Si at 2.78", "2 Si at 2.79", "1 Si at 2.80", "2 Si at 2.97"], "at the top": ["1 Si at 2.48", "1 Si at 2.49", "1 Si at 2.69", "1 Si at 2.71", "1 Si at 2.72", "1 Si at 2.96"]}, "the whole defect's resistivity, µΩ·cm per at.%": {"by our script, with Ziman's formula, along the jump": {"at the start": 59.1, "at the middle image": 126.0}, "at the start, as a mean over directions": {"by that formula": 42.8, "by the program's own solver, in r²SCAN": 41.4}}}, "series": ["The electrons' wind on the host atoms in conductors for wiring"], "structures, in r²SCAN": {"crystal": {"primitive vectors, Å": [[0.0, 0.0, -3.6406], [-3.6569, 0.0, 0.0], [-1.8285, 7.2977, 0.0]], "atoms, Å": ["Hf -3.6569 1.5438 -2.7304", "Hf -1.8285 5.7539 -0.9101", "Si -1.8285 3.645 -2.7304", "Si -3.6569 3.6527 -0.9101", "Si -1.8285 0.7756 -0.9101", "Si -3.6569 6.5221 -2.7304"], "supercell, in primitive vectors": [[2, -3, 1], [-2, -3, 1], [-2, -2, -1]]}, "the jump's two sites, Å": [[-3.6569, 1.5438, -2.7304], [-3.6569, -1.5438, -4.5507]], "the atom and its nearest at the start, from its first site": ["Hf 0 -0.021 0.004", "Si -1.84 -0.846 1.775", "Si 1.84 -0.846 1.775", "Si -1.798 -0.872 -1.821", "Si 1.798 -0.873 -1.82", "Si -0.001 2.095 1.804", "Si -1.828 2.092 -0.008", "Si 1.829 2.091 -0.008", "Si -0.001 2.101 -1.821", "Si 1.696 -2.458 -0.078", "Si -1.697 -2.456 -0.078", "Hf 0 -3.096 1.849", "Hf 0 -0.018 3.62", "Hf 0 -0.021 -3.646", "Hf -3.661 -0.006 -0.015", "Hf 3.661 -0.007 -0.015", "Si -1.823 2.092 3.632", "Si 1.826 2.092 3.632"], "the atom and its nearest at the top, from its first site": ["Hf -0.669 -1.367 -0.71", "Si -1.867 0.466 -1.867", "Si -1.696 -3.558 -0.132", "Si -1.759 -0.865 1.693", "Si 1.765 -2.365 -0.041", "Si 1.759 -0.763 -1.775", "Si -1.69 -2.144 -3.382", "Hf 0.008 -3.136 1.847", "Hf 0.02 0.05 -3.661", "Hf -3.664 0.038 -0.005", "Si 1.707 -0.69 1.708", "Hf -3.647 -3.103 -1.817", "Si 0.038 2.157 -1.785", "Si -1.787 2.149 0.02", "Si 1.719 -2.389 -3.548", "Si 0.035 -5.28 -0.019", "Si -1.822 -5.263 -1.84", "Hf -3.624 -3.118 1.788", "Si 1.799 2.038 -0.002", "Si 0.007 2.039 1.775", "Hf -3.698 0.036 -3.681"]}, "notes_on_the_results": {"doubts": ["Another atom moves 1.2 Å from its site on the way."]}, "run_times": ["r²SCAN relaxation of the perfect crystal (6 atoms): 64 s on 8 vCPUs (AMD EPYC).", "r²SCAN relaxations and nudged elastic band in the DFT code, in which at least one calculation stopped for want of memory (119 atoms): 5,192 s on 16 vCPUs (AMD EPYC).", "r²SCAN relaxations and nudged elastic band in the DFT code (119 atoms): 232 s on one H100.", "r²SCAN single points along a jump, with their models in local orbitals, in the DFT code (119 atoms): 16,024 s on 32 vCPUs (Intel Xeon).", "PBEsol stresses of the perfect crystal, for its volume, in the DFT code (6 atoms): 99 s on 8 vCPUs (AMD EPYC).", "PBEsol single points along a jump, with their models in local orbitals, in the DFT code (119 atoms): 14,645 s on 32 vCPUs (Intel Xeon).", "RPBE stresses of the perfect crystal, for its volume, in the DFT code (6 atoms): 98 s on 8 vCPUs (AMD EPYC).", "RPBE single points along a jump, with their models in local orbitals, in the DFT code (119 atoms): 10,302 s on 32 vCPUs (Intel Xeon).", "LAK stresses of the perfect crystal, for its volume, in the DFT code (6 atoms): 75 s on 8 vCPUs (AMD EPYC).", "LAK single points along a jump, with their models in local orbitals, in the DFT code (119 atoms): 39,280 s on 32 vCPUs (Intel Xeon).", "r²SCAN residual resistivity in the DFT code (119 atoms): 950 s on 16 vCPUs (Intel Xeon)."]}